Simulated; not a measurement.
{"formula": "C12H16CoN6O2S2", "space_group": "P-1", "property": "orbital make-up of the electronic states", "method": {"name": "r²SCAN+rVV10, with Löwdin's projections of the states", "program": "our DFT code", "known_error": "In our tests on 61 crystals, our DFT code and VASP agreed within 0.05 eV on a centre and 1 point on a share nine times in ten, but another choice of orbitals often changes a share by 10 to 60% of itself, and typically moves a centre by 0.1 eV, or by 0.3 for an early metal's d and 0.7 for a metal's p."}, "notes": ["Our DFT code projects the states on free atoms' orbitals, made orthogonal by Löwdin's method, and our own script averages over energy, so counts and shares are approximate.", "A shell's centre is the mean energy of the middle 80% of its filled states, over all its element's atoms, and its marks are the means around their 10% and 90% points. Its count includes its share of the bonds, so a formally empty shell has one too.", "What a shell has below the lowest energy that is counted, as in the 2s bands of N, O and F, is left out, so its count can be short.", "Energies are from the valence-band top, and states are counted down to −12 eV. A shell may have gaps between its marks, so its centre is a mean and needn't be a level. Weight in a distant band can pull a mark far out, and the centre too.", "The shares of the highest filled and the lowest empty state are means over any states that are degenerate with them. Those within 0.3 eV can differ, since a flatter band nearby can outweigh that state.", "The rest of the states lies in shells that aren't named, such as most elements' outer s, or in no orbital, as between the atoms. Most metals' empty p shells aren't projected on, so their neighbours' counts and shares take in part of that weight.", "The remaining notes are on the crystal's structure and ground state.", "Without a U, the gap in r²SCAN+rVV10 of a compound with moments on an open d shell can be several times too narrow.", "r²SCAN+rVV10 can choose the wrong magnetic order, or give one to a crystal that really has none."], "caution": "The crystal's structure or ground state is in some doubt; see the notes after the results.", "values": {"filled_shells": {"Co 3d": {"electrons_per_atom": 7.2, "centre_eV": -2.02, "lower_mark_eV": -5.5, "upper_mark_eV": -0.1}, "C 2p": {"electrons_per_atom": 2.5, "centre_eV": -5.82, "lower_mark_eV": -9.4, "upper_mark_eV": -2.5}, "O 2p": {"electrons_per_atom": 5.1, "centre_eV": -5.54, "lower_mark_eV": -9.1, "upper_mark_eV": -2.7}, "N 2p": {"electrons_per_atom": 3.5, "centre_eV": -4.87, "lower_mark_eV": -9.0, "upper_mark_eV": -1.5}, "H 1s": {"electrons_per_atom": 0.6, "centre_eV": -6.72, "lower_mark_eV": -9.9, "upper_mark_eV": -4.1}, "S 3p": {"electrons_per_atom": 4.3, "centre_eV": -2.44, "lower_mark_eV": -6.3, "upper_mark_eV": -0.8}}, "shares_within_0.3_eV_of_the_valence_band_top_percent": {"Co 3d": 77, "S 3p": 12, "N 2p": 5, "C 2p": 4, "O 2p": 1, "the rest": 1}, "shares_within_0.3_eV_of_the_conduction_band_bottom_percent": {"Co 3d": 35, "N 2p": 33, "C 2p": 25, "O 2p": 1, "S 3p": 1, "H 1s": 1, "the rest": 3}, "shares_of_the_highest_filled_state_percent": {"Co 3d": 72, "S 3p": 14, "N 2p": 7, "C 2p": 5, "O 2p": 1, "the rest": 1}, "shares_of_the_lowest_empty_state_percent": {"Co 3d": 68, "N 2p": 13, "C 2p": 12, "O 2p": 3, "S 3p": 1, "H 1s": 1, "the rest": 2}, "other_spins_edge_below_the_valence_band_top_eV": 0.39, "other_spins_edge_above_the_conduction_band_bottom_eV": 0.14, "top_and_bottom_have_opposite_spins": false}, "structure": {"cell": {"a": 6.784, "b": 7.871, "c": 9.066, "alpha": 109.25, "beta": 111.58, "gamma": 98.94}, "sites": [["Co", "1a", 0, 0, 0], ["C", "2i", 0.1017, 0.309, 0.8837], ["C", "2i", 0.1167, 0.8031, 0.6885], ["C", "2i", 0.1918, 0.4889, 0.9004], ["C", "2i", 0.3128, 0.4071, 0.1769], ["C", "2i", 0.4089, 0.5869, 0.194], ["C", "2i", 0.4192, 0.2603, 0.6346], ["O", "2i", 0.3023, 0.9804, 0.1535], ["N", "2i", 0.0381, 0.8613, 0.783], ["N", "2i", 0.1597, 0.2698, 0.0236], ["N", "2i", 0.3431, 0.6269, 0.0541], ["H", "2i", -0.0206, 0.1964, 0.7589], ["H", "2i", 0.1398, 0.5222, 0.7877], ["H", "2i", 0.2868, 0.1821, 0.6507], ["H", "2i", 0.3407, 0.8643, 0.1074], ["H", "2i", 0.3579, 0.3741, 0.2896], ["H", "2i", 0.3453, 0.3176, 0.5409], ["H", "2i", 0.4426, 0.0816, 0.2404], ["H", "2i", 0.4937, 0.158, 0.5799], ["S", "2i", 0.2234, 0.7206, 0.5567]], "relaxed_in": "r²SCAN+rVV10", "starting_structure": "a measured one from the Crystallography Open Database"}, "ground_state": {"method": "r²SCAN+rVV10", "program": "our DFT code", "energy_above_hull_meV_per_atom": 208, "magnetic_order": "ferromagnetic", "kind_of_order_is_decided_in_this_method": false}, "notes_on_the_results": {"notes": ["The remaining notes are on the crystal's structure and ground state.", "Its volume ends 7% smaller than in the measured structure from which it began. The calculation leaves out thermal and zero-point expansion.", "The magnetic order is undecided, since the lowest states are too close to rank with confidence.", "With one of its ions in another spin state, the crystal lies lower than in the state to which the values belong."]}, "run_times": {"this_property": ["Our DFT code, r²SCAN+rVV10 single point with density of states (39 atoms, 4×4×4 k-mesh, 576-point k-mesh for the density of states, spin-polarised): 4.7 min on 16 vCPUs (Intel Xeon)."]}}